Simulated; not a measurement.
{"formula": "FeAu2", "space_group": "C2/m", "property": "relaxed structure and formation energy", "method": {"name": "r²SCAN", "program": "our DFT code", "known_error": "On magnetic metals in our tests, it missed measured formation enthalpies by 0.08 eV per atom and volumes by 2% on average. Its competing phases and elements may have used any of our builds. Put on one zero, their energies agreed within 0.13 meV per atom in nine of ten, but about one magnetic run in fifty ended in another state."}, "notes": ["A learned potential took the relaxation's first steps, and DFT finished it. No distortion of lower symmetry was looked for, except any that an order of spins or orbitals brings, so the crystal may be unstable against one.", "The values with spin–orbit coupling rest on a further run, with no atom moved and the spins started along c. All the others leave it out. In our tests on six compounds, our DFT code and VASP differed by 0.01 eV per atom on average in the coupling's effect on the formation energy.", "The hull is built from a list of measured and predicted phases of these elements, in the same method. Most of those were relaxed by a learned potential and then loosely by DFT, which in a few left the potential's cell as it was.", "In our tests the cohesive energies of 22 transition metals missed by 0.4 eV per atom on average, and a compound carries its elements' errors in proportion.", "The states at the Fermi level are averaged over about 0.1 eV.", "A label such as Au1 counts that element's sites, in the structure's order.", "The formation energy is relative to ferromagnetic bcc Fe and fcc Au.", "r²SCAN puts the magnetic metals Cr, Fe and Co too low in energy beside many of their compounds, so one that has been made can seem unstable, most of all where that element is among its competing phases. In our tests, the formation energies of CoSb, Co₂P, Zr₂Co, HfCo₂, FeGe, FeSi and Cr₃Si lay about 0.1 to 0.2 eV per atom above measured ones, but those of Pt's alloys with Cr or Fe (CrPt₃, FePt, FePt₃ and Fe₃Pt) lay about as far below.", "r²SCAN can give a metal moments that are too large, or that the real one lacks, and can choose the wrong order."], "caution": "Some of these results are doubtful; see the notes after them.", "structure": {"cell": {"a": 9.449, "b": 2.955, "c": 7.405, "beta": 112.45}, "sites": [["Fe", "4i", 0.1857, 0, 0.0789], ["Au", "4i", 0.1663, 0, 0.5951], ["Au", "4i", 0.4947, 0, 0.7807]], "relaxed_in": "r²SCAN", "before_relaxation": {"source": "a calculated one from the Alexandria database", "space_group": "C2/m", "cell": {"a": 9.496, "b": 2.972, "c": 7.482, "beta": 112.58}, "sites": [["Fe", "4i", 0.1893, 0, 0.0801], ["Au", "4i", 0.1655, 0, 0.5936], ["Au", "4i", 0.4948, 0, 0.7837]]}}, "values": {"formation_energy_eV_per_atom": 0.05, "energy_above_hull_meV_per_atom": 50, "cohesive_energy_eV_per_atom": 3.79, "band_gap_eV": 0.0, "states_at_fermi_level_per_eV_per_atom": 0.47, "unenhanced_sommerfeld_coefficient_mJ_per_K2_per_mol_of_atoms": 1.1, "density_g_per_cm3": 15.63, "volume_Å3_per_atom": 15.92, "magnetic_order": "antiferromagnetic", "kind_of_order_is_decided_in_this_method": false, "net_moment_μB_per_formula_unit": 0.0, "formation_energy_with_spin_orbit_eV_per_atom": 0.039, "band_gap_with_spin_orbit_eV": 0.0, "states_at_fermi_level_with_spin_orbit_per_eV_per_atom": 0.47, "dimensions_of_bonding": 3, "is_polar": false, "nearest_neighbours_Å": {"Fe–Fe": 2.47, "Fe–Au": 2.7}, "neighbours": {"Fe": "4 Fe (2 at 2.47 and 2 at 2.96 Å) and 7 Au at 2.70 to 2.79 Å", "Au1": "2 Fe at 2.72 Å and 10 Au at 2.87 to 3.00 Å [cuboctahedron]", "Au2": "5 Fe (2 at 2.70, 2 at 2.74 and 1 at 2.79 Å) and 8 Au at 2.87 to 3.21 Å"}, "lowest_mixture_of_other_formulas": [{"formula": "Au", "share_of_atoms": 0.667}, {"formula": "Fe", "share_of_atoms": 0.333}], "energy_above_that_mixture_meV_per_atom": 50}, "notes_on_the_results": {"notes": ["Another structure of this formula, one built by analogy with a form of MnAu₂, in space group I4/mmm, lies 22 meV per atom above the crystal.", "The magnetic order is undecided, since the lowest states are too close to rank with confidence."]}, "run_times": {"relaxation_and_ground_state": ["The learned potential PET-OMat, first guess at the structure, which DFT may not use (6 atoms): 8 s on 4 vCPUs (Intel Xeon).", "Our DFT code, r²SCAN single point, 4 runs (6 atoms): from 11 s (120 k-points, spin-polarised) to 28 s (432 k-points, spin-polarised, light settings) on 4 vCPUs (Intel Xeon), summing to 70 s.", "Our DFT code, r²SCAN single point, 16 runs (spin-polarised): from 10 s (6 atoms, 588 k-points, light settings) to 72 s (24 atoms, 144 k-points, light settings) on 16 vCPUs, summing to 5.2 min.", "Our DFT code, r²SCAN relaxation, 6 runs (spin-polarised): from 8 s (6 atoms, 432 k-points, 5 steps) to 72 s (12 atoms, 224 k-points, 13 steps) on 16 vCPUs (AMD EPYC), summing to 2.8 min.", "Our DFT code, r²SCAN single point, 2 runs (12 atoms, spin-polarised, light settings): 23 s (216 k-points) and 24 s (324 k-points) on 16 vCPUs.", "Our DFT code, r²SCAN single point with band energies (12 atoms, 480 k-points, bands at 314 k-points, spin-polarised): 38 s on 16 vCPUs (AMD EPYC).", "Our DFT code, r²SCAN single point with density of states (12 atoms, 90 k-points, 720-point k-mesh for the density of states, spin-polarised): 18 s on 16 vCPUs (AMD EPYC).", "Our DFT code, r²SCAN+SOC single point with density of states (12 atoms, 90 k-points, 720-point k-mesh for the density of states): 2.1 min on 16 vCPUs (Intel Xeon).", "Together these used 3.2 vCPU-hours."]}}